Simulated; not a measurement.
{"title": "Next cycle's ligand exchange, on α-cristobalite SiO₂(101) with 4.9 single silanols per nm²: first AlMe₃ monomer binds at O–H and loses Me as CH₄; then H₂O replaces the grafted group's Me with OH, releasing CH₄ (twice); and in this step Hf(NMe₂)₄ binds at the grafted group's O–H and loses NMe₂ as HNMe₂", "sort": "next cycle's ligand exchange", "process": "Steps of this sort occur in a precursor's half-cycle of atomic layer deposition. These molecules and this surface are one of many combinations that were calculated for comparison, and need not be a working process.", "equation": "Al–O–H* + Hf(NMe₂)₄ → Al–O–Hf(NMe₂)₃* + HNMe₂", "notation": "A star marks what is bound to the surface. The atoms before a grafted atom count the surface's hydrogens that its ligands have taken, and it may be bonded to more. Me is methyl and NMe₂ is dimethylamido.", "surface": "α-cristobalite SiO₂(101) with 4.9 single silanols per nm², carrying the product of O–H* + AlMe₃ → O–AlMe₂* + CH₄, and then of O–AlMe₂* + H₂O → O–AlMe(OH)* + CH₄, and then of O–AlMe(OH)* + H₂O → O–Al(OH)₂* + CH₄. Its Al atom is bonded to one O and one OH of the face's own", "molecules": ["AlMe₃, trimethylaluminium (TMA)", "H₂O, water", "Hf(NMe₂)₄, tetrakis(dimethylamido)hafnium (TDMAH)", "HNMe₂, dimethylamine"], "series": [{"series": "on α-cristobalite SiO₂(101) with 4.9 single silanols per nm²: first AlMe₃ monomer binds at O–H and loses Me as CH₄; then H₂O replaces the grafted group's Me with OH, releasing CH₄ (twice); and in this step M(NMe₂)₄ binds at the grafted group's O–H and loses NMe₂ as HNMe₂", "what_changes": "the central atom M", "here": "Hf"}, {"series": "on α-cristobalite SiO₂(101) with 4.9 single silanols per nm²: first AlMe₃ monomer binds at O–H and loses Me as CH₄; then H₂O replaces the grafted group's Me with OH, releasing CH₄ (twice); and in this step HfL₄ binds at the grafted group's O–H and loses L as HL", "what_changes": "the ligand L", "here": "NMe₂"}, {"series": "on α-cristobalite SiO₂(101) with 4.9 single silanols per nm², at a grafted M–OH: Hf(NMe₂)₄ binds at O–H and loses NMe₂ as HNMe₂", "what_changes": "the hydroxide or amide that is grafted beneath", "here": "Al(OH)₂"}], "method": {"slab": "The slab was cut from the bulk crystal, with two sheets of tetrahedra. Its lowest layers are held at the bulk's places, and their cut bonds are capped with H. Its top was annealed with the learned potential PET-MAD-S 1.6, and r²SCAN+rVV10 then chose among several forms. The cell has r²SCAN+rVV10's own lattice constants. For this record DFT relaxed all but the 40 held atoms of the slab's 116 (AlSi₃₂H₁₇O₆₆), in a periodic cell of 12.86 by 12.86 Å at 99° (1.63 nm²) that is 27.5 Å high.", "dft": "Plane-wave PAW DFT in our DFT code, with a cutoff of 540 eV (around which the plane waves fade out), the Γ point alone, Gaussian smearing of 0.01 eV and a dipole correction. Each gas is one molecule in a box, at the same cutoff. Structures were converged on r²SCAN+rVV10's own forces, to 0.03 eV/Å unless a doubt says otherwise, by our optimiser, in which a learned potential only chooses the next point. Each energy is then a single point with a search for lower electronic states, magnetic ones included. The values in HSE06-D3(BJ), rev-vdW-DF2, RPBE and ωB97M-V are such single points on r²SCAN+rVV10's structures, and not those methods' own minima or saddles. RPBE has no dispersion term, so can put a state that dispersion binds, as it does a large adsorbed molecule, far too high.", "search": "Paths were searched with the potential PET-MAD (PET-MAD-S 1.6, learned from r²SCAN without spin), with D3(BJ) added. From 6 choices of reacting atoms it relaxed 224 poses with the bonds half made, tried to climb from 32 of them to saddles, and drove the bonds from 20 other starts, and found 38 paths, repeats included. The choices were of these sorts: at an OH bonded to one Al, with that group's own hydrogen; at an OH bonded to one Al, with the proton of a neighbour, an OH bonded to one Al. A second learned potential made 186 further searches for saddles and relaxed 200 poses of the adsorbed gas. The path that is given began as the second potential's proposal. 10 of the lowest paths were then tried in DFT. The record gives one that runs downhill from the gas if there is one, and otherwise the lowest, preferring those without side reactions. Each saddle has a negative curvature in DFT, and was followed down on both sides. A lower path, or another reaction altogether, may exist. Any barrier between the gas and the path's start wasn't searched for in DFT.", "zero_point_terms": "They are harmonic, from the vibrations of 16 atoms at and around the reacting bonds, with all the others held. Each is for r²SCAN+rVV10's own states, and needn't suit a method whose value is between others. None is given for a value whose free molecule isn't wholly among those atoms.", "warnings": "The optimiser's points go through the program's interface for dynamics, which can warn of a trajectory's energy whenever the search jumps to an unrelated structure. A real change of electronic state at a given structure shows against its single point, and is then listed as a doubt."}, "known_errors": ["This sort of step missed our check against measurements. Against 4 measured apparent activation energies, of silanes with silica's OH and of water with Al–CH₃, with zero-point terms added, r²SCAN+rVV10 was off by 0.27 eV on average (31% of their mean size), and too low in 2. On the same structures the error was 0.26 eV (30%) in HSE06-D3(BJ), 0.28 eV (33%) in rev-vdW-DF2, 0.48 eV (56%) in RPBE. Of 5 differences over 0.3 eV between those cases, r²SCAN+rVV10 had the right sign in 3, and was off by 0.45 eV (55%) on average. One reference was measured in supercritical CO₂, and one is our slope through two measured rates. No barrier of a metal precursor, or on a nitride, was checked. As a rough test of energies, one molecule's ligand exchanges in r²SCAN+rVV10 released this share of a whole cycle's measured heat, which includes the film's condensation: 72% for Al₂O₃.", "In 97 random steps of this kind, searched with one potential, a second search with twice the tries found a path more than 0.1 eV lower, or one with no barrier, in 16, where barriers averaged 0.9 eV. Three slower ones hadn't ended, and neither search can find a mechanism that wasn't among its routes.", "On our structures, mostly of non-metals, VASP's single points repeated 133 of r²SCAN+rVV10's barriers to 0.008 eV on average (1% of their mean size), and 159 reaction energies to 0.012 eV (1%). A finer k-mesh moved such values by under 0.01 eV on average (under 1%), and by 0.17 eV at most.", "Energies are electronic ones, extrapolated to no smearing, with no zero-point, thermal or entropy terms and no spin–orbit coupling. They hold for this slab and coverage, and the slab's size wasn't varied for this case."], "doubts": ["Some of these results are doubtful; see the notes after them."], "reacting_bonds": {"site_and_mechanism": "at an OH bonded to one Al, with that group's own hydrogen", "bonds_to_form": ["H113–N128", "Hf117–O112"], "bonds_to_break": ["O112–H113"], "bonds_free_to_break_or_stay": ["Hf117–N128"]}, "outcome": "One saddle was found on the path. The path's largest rise is from the path's end to the products apart.", "values": [{"quantity": "barrier", "definition": "The energy of the saddle less that of the adsorbed complex. The path itself starts 0.41 eV above the latter, and no barrier between those two was calculated.", "eV": {"r²SCAN+rVV10": 0.65, "HSE06-D3(BJ)": 0.7, "rev-vdW-DF2": 0.62, "RPBE": 0.49, "ωB97M-V": 0.71}, "agreement": "The slab's 4 methods with dispersion span 0.09 eV, or 14% of r²SCAN+rVV10's value.", "zero_point_term_to_add_eV": {"r²SCAN+rVV10": -0.1}}, {"quantity": "saddle's energy from the gas", "definition": "The energy of the saddle less that of the reactants apart. It's negative where the saddle lies below the gas's level.", "eV": {"r²SCAN+rVV10": -1.49, "HSE06-D3(BJ)": -1.44, "rev-vdW-DF2": -1.28, "RPBE": 0.01, "ωB97M-V": -1.44}, "agreement": "The slab's 4 methods with dispersion agree on the sign, and span 0.21 eV, or 14% of r²SCAN+rVV10's value."}, {"quantity": "reverse barrier", "definition": "The energy of the saddle less that of the path's end.", "eV": {"r²SCAN+rVV10": 0.83, "HSE06-D3(BJ)": 0.82, "rev-vdW-DF2": 0.78, "RPBE": 0.67, "ωB97M-V": 0.92}, "agreement": "The slab's 4 methods with dispersion span 0.14 eV, or 17% of r²SCAN+rVV10's value.", "zero_point_term_to_add_eV": {"r²SCAN+rVV10": -0.18}}, {"quantity": "largest rise", "definition": "Each method's own largest rise from one state to a later one, between the reactants and the products, among the states that it calculated. In r²SCAN+rVV10 it's from the path's end to the products apart.", "eV": {"r²SCAN+rVV10": 1.62, "HSE06-D3(BJ)": 1.54, "rev-vdW-DF2": 1.49, "RPBE": 0.49, "ωB97M-V": 1.63}, "agreement": "The slab's 4 methods with dispersion span 0.14 eV, or 9% of r²SCAN+rVV10's value.", "zero_point_term_to_add_eV": {"r²SCAN+rVV10": -0.1}}, {"quantity": "adsorption energy", "definition": "The energy of the adsorbed complex less that of the reactants apart. It's negative where the gas binds. The value includes a change of the surface's own, in which O104–Al111 parted. Only places near the reacting sites were searched.", "eV": {"r²SCAN+rVV10": -2.14, "HSE06-D3(BJ)": -2.13, "rev-vdW-DF2": -1.9, "RPBE": -0.47, "ωB97M-V": -2.15}, "agreement": "The slab's 4 methods with dispersion agree on the sign, and span 0.25 eV, or 12% of r²SCAN+rVV10's value. RPBE, without dispersion, has the same sign as r²SCAN+rVV10."}, {"quantity": "reaction energy", "definition": "The energy of the products apart less that of the reactants apart. It's negative where the step releases energy. The surface after was relaxed from this path's end, and may not be in its lowest form.", "eV": {"r²SCAN+rVV10": -0.7, "HSE06-D3(BJ)": -0.72, "rev-vdW-DF2": -0.57, "RPBE": -0.19, "ωB97M-V": -0.74}, "agreement": "The slab's 4 methods with dispersion agree on the sign, and span 0.17 eV, or 24% of r²SCAN+rVV10's value. RPBE, without dispersion, has the same sign as r²SCAN+rVV10."}, {"quantity": "reaction energy to the lowest product found", "definition": "The same equation's energy, to the lowest product of a separate search over sites and conformers, which a learned potential proposed and DFT relaxed. No path to that product was calculated. This case's series take this value. Its route or site, before it relaxed: at an OH on Al, with the proton of a neighbour, an OH bonded to one Si, with the protons on and beside the graft free to move. In it O97 is bonded to H101 and Si73; H101 is bonded to O97; O104 is bonded to Si81 and Al111; O105 is bonded to H108 and Si82; H108 is bonded to O105; O112 is bonded to H113, Al111 and Hf117; H113 is bonded to O112; O114 is bonded to H116, Al111 and Hf117; H116 is bonded to O114; Hf117 is bonded to N128, N137, N146, O114 and O112.", "eV": {"r²SCAN+rVV10": -2.17, "HSE06-D3(BJ)": -2.2, "rev-vdW-DF2": -1.98, "RPBE": -1.3, "ωB97M-V": -2.22}, "agreement": "The slab's 4 methods with dispersion agree on the sign, and span 0.24 eV, or 11% of r²SCAN+rVV10's value. RPBE, without dispersion, has the same sign as r²SCAN+rVV10."}, {"quantity": "reaction energy before anything leaves", "definition": "The energy of the path's end less that of the reactants apart.", "eV": {"r²SCAN+rVV10": -2.32, "HSE06-D3(BJ)": -2.26, "rev-vdW-DF2": -2.06, "RPBE": -0.66, "ωB97M-V": -2.37}, "agreement": "The slab's 4 methods with dispersion agree on the sign, and span 0.31 eV, or 13% of r²SCAN+rVV10's value. RPBE, without dispersion, has the same sign as r²SCAN+rVV10."}, {"quantity": "desorption energy of what leaves", "definition": "The energy of the products apart less that of the path's end. It includes the surface's relaxation afterwards, and no barrier to it was searched for.", "eV": {"r²SCAN+rVV10": 1.62, "HSE06-D3(BJ)": 1.54, "rev-vdW-DF2": 1.49, "RPBE": 0.47, "ωB97M-V": 1.63}, "agreement": "The slab's 4 methods with dispersion agree on the sign, and span 0.14 eV, or 9% of r²SCAN+rVV10's value. RPBE, without dispersion, has the same sign as r²SCAN+rVV10.", "zero_point_term_to_add_eV": {"r²SCAN+rVV10": -0.1}}], "rate_constants": {"about": "log₁₀ of rates in s⁻¹ over one saddle at one site, by harmonic transition-state theory. Each takes its method's energies, and r²SCAN+rVV10's quantum vibrations of the atoms that the zero-point terms cover, with those under 50 cm⁻¹ raised to that. The spread is that of the methods with dispersion. It isn't the whole error, since tunnelling, other paths, anharmonic motion and the other atoms' entropy are left out. None is given where a barrier is too low for the theory, or from a molecule that the method binds by under 3kT. They haven't been checked against measurements, and aren't rates of growth or etching.", "tables": [{"of": "From the adsorbed complex over the saddle. The molecule can desorb instead, so this doesn't rank gases by how readily they react. The products lie above this saddle, so the whole step can be far slower.", "rates": [{"celsius": 100, "log10_per_second": {"r²SCAN+rVV10": 5.2, "HSE06-D3(BJ)": 4.6, "rev-vdW-DF2": 5.7, "RPBE": 7.4, "ωB97M-V": 4.5}, "spread_in_decades": 1.2}, {"celsius": 200, "log10_per_second": {"r²SCAN+rVV10": 6.8, "HSE06-D3(BJ)": 6.4, "rev-vdW-DF2": 7.2, "RPBE": 8.6, "ωB97M-V": 6.3}, "spread_in_decades": 0.9}, {"celsius": 300, "log10_per_second": {"r²SCAN+rVV10": 7.9, "HSE06-D3(BJ)": 7.5, "rev-vdW-DF2": 8.2, "RPBE": 9.4, "ωB97M-V": 7.4}, "spread_in_decades": 0.8}, {"celsius": 400, "log10_per_second": {"r²SCAN+rVV10": 8.7, "HSE06-D3(BJ)": 8.3, "rev-vdW-DF2": 8.9, "RPBE": 9.9, "ωB97M-V": 8.2}, "spread_in_decades": 0.7}]}, {"of": "Backwards from the path's end over the saddle. The molecule can desorb instead, so this doesn't rank gases by how readily they react.", "rates": [{"celsius": 100, "log10_per_second": {"r²SCAN+rVV10": 3.9, "HSE06-D3(BJ)": 4.1, "rev-vdW-DF2": 4.6, "RPBE": 6.1, "ωB97M-V": 2.7}, "spread_in_decades": 1.9}, {"celsius": 200, "log10_per_second": {"r²SCAN+rVV10": 5.9, "HSE06-D3(BJ)": 6.0, "rev-vdW-DF2": 6.4, "RPBE": 7.5, "ωB97M-V": 4.9}, "spread_in_decades": 1.5}, {"celsius": 300, "log10_per_second": {"r²SCAN+rVV10": 7.1, "HSE06-D3(BJ)": 7.2, "rev-vdW-DF2": 7.6, "RPBE": 8.5, "ωB97M-V": 6.3}, "spread_in_decades": 1.3}, {"celsius": 400, "log10_per_second": {"r²SCAN+rVV10": 8.0, "HSE06-D3(BJ)": 8.1, "rev-vdW-DF2": 8.4, "RPBE": 9.2, "ωB97M-V": 7.3}, "spread_in_decades": 1.1}]}]}, "notes": ["In the search for the lowest product the protons around the graft could move. So its bridging O usually keeps an H, with a neighbouring group having lost one instead, and the graft can gain a further bond to the surface. The equation shows neither."], "states": {"about": "All of these are r²SCAN+rVV10's, unless a key names another method. An atom's number is its place in the cell, and a bonded neighbour is any atom within about 1.3 times the sum of the covalent radii, which at a saddle can be a mere contact. Energies count from the surface before the step, with any arriving gas far away. An imaginary wavenumber is from DFT's curvature along a direction that the optimiser's model gave, so its size is a lower limit. Stiff vibrations are the harmonic ones above 1300 cm⁻¹, of the atoms around the reacting bonds alone. A slab's gap and edges are those of the whole thin slab at its k-points, surface states and underside included, so they aren't the material's own. Where a molecule has no bound empty level, its LUMO is a state of its box. The dipole is the whole cell's, and is positive where its positive end is on top.", "in_order": [{"state": "the surface before the step", "is": "a minimum", "lengths_Å": {"O112–H113": 0.96}, "stiff_vibrations_per_cm": [3911], "bonded_neighbours_Å": {"O112": "H113 0.96, Al111 1.73", "H113": "O112 0.96"}, "bader_charges_e": {"O112": -1.42, "H113": 0.59}, "gap_eV": {"r²SCAN+rVV10": 6.16, "HSE06-D3(BJ)": 7.22}, "band_edges_from_the_vacuum_eV": {"r²SCAN+rVV10": {"highest_filled": -7.54, "lowest_empty": -1.37}, "HSE06-D3(BJ)": {"highest_filled": -8.45, "lowest_empty": -1.24}}, "dipole_e_Å": 0.17}, {"state": "the arriving gas", "is": "a molecule of HfC₈H₂₄N₄", "lengths_Å": {"Hf117–N128": 2.04}, "bonded_neighbours_Å": {"Hf117": "N119 2.03, N137 2.03, N146 2.04, N128 2.04", "N128": "C127 1.44, C129 1.45, Hf117 2.04"}, "bader_charges_e": {"Hf117": 2.4, "N128": -1.27}, "homo_lumo_gap_eV": {"r²SCAN+rVV10": 4.44, "HSE06-D3(BJ)": 4.79}}, {"state": "the adsorbed complex", "is": "a minimum off the path, the lowest that was found with the gas whole, which may lie at another site", "energy_eV": -2.14, "lengths_Å": {"Hf117–N128": 2.05, "N146–Al111": 1.89, "Hf117–O112": 2.18}, "bonded_neighbours_Å": {"Al111": "O98 1.72, O114 1.74, O112 1.78, N146 1.89", "O112": "H113 0.98, Al111 1.78, Hf117 2.18", "Hf117": "N119 2.01, N128 2.05, N137 2.11, N146 2.32, O112 2.18", "N128": "C127 1.45, C129 1.45, Hf117 2.05", "N146": "C145 1.47, C147 1.47, Al111 1.89, Hf117 2.32"}, "bader_charges_e": {"Al111": 2.56, "O112": -1.45, "Hf117": 2.49, "N128": -1.26, "N146": -1.43, "sum over the atoms from the gas": 0.07}, "gap_eV": {"r²SCAN+rVV10": 4.09, "HSE06-D3(BJ)": 4.9}, "dipole_e_Å": 0.77, "other_bonds_since_the_reactants": "Al111–N146 formed, and O104–Al111 parted"}, {"state": "the path's start", "is": "a minimum", "energy_eV": -1.72, "lengths_Å": {"H113–N128": 2.74, "Hf117–O112": 2.44, "O112–H113": 0.96, "Hf117–N128": 2.06}, "other_bonds_since_the_reactants": "Al111–N119 and O114–Hf117 formed, and Hf117–N119 lengthened by over a fifth, and O104–Al111 parted"}, {"state": "the saddle", "is": "a saddle", "energy_eV": -1.49, "lengths_Å": {"H113–N128": 1.44, "Hf117–O112": 2.34, "O112–H113": 1.12, "Hf117–N128": 2.18}, "angles_deg": {"O112–H113–N128": 146, "Hf117–N128–H113": 74, "H113–O112–Hf117": 72, "N128–Hf117–O112": 65}, "imaginary_wavenumber_per_cm": 550, "bonded_neighbours_Å": {"O112": "H113 1.12, Al111 1.76, Hf117 2.34", "H113": "O112 1.12, Hf117 2.27", "Hf117": "N146 2.02, N137 2.03, N128 2.18, N119 2.35, H113 2.27, O112 2.34, O114 2.35", "N128": "C127 1.46, C129 1.46, Hf117 2.18"}, "bader_charges_e": {"O112": -1.47, "H113": 0.58, "Hf117": 2.49, "N128": -1.25}, "gap_eV": {"r²SCAN+rVV10": 4.0, "HSE06-D3(BJ)": 4.75}, "dipole_e_Å": 0.57, "other_bonds_since_the_reactants": "Al111–N119 and O114–Hf117 formed, and O104–Al111 parted"}, {"state": "the path's end", "is": "a minimum", "energy_eV": -2.32, "lengths_Å": {"H113–N128": 1.02, "Hf117–O112": 2.05, "O112–H113": 2.68, "Hf117–N128": 2.34}, "bonded_neighbours_Å": {"O112": "Al111 1.75, Hf117 2.05", "H113": "N128 1.02", "Hf117": "N137 2.03, N146 2.07, N128 2.34, N119 2.37, O112 2.05, O114 2.44", "N128": "H113 1.02, C127 1.47, C129 1.48, Hf117 2.34"}, "bader_charges_e": {"O112": -1.47, "H113": 0.41, "Hf117": 2.51, "N128": -1.13}, "gap_eV": {"r²SCAN+rVV10": 3.86, "HSE06-D3(BJ)": 4.59}, "dipole_e_Å": 0.52, "other_bonds_since_the_reactants": "Al111–N119 and O114–Hf117 formed, and O104–Al111 parted"}, {"state": "the surface after the step", "is": "a minimum", "lengths_Å": {"Hf117–O112": 1.96}, "bonded_neighbours_Å": {"O112": "Al111 1.79, Hf117 1.96", "Hf117": "O112 1.96, O114 2.52, N137 2.02, N146 2.05, N119 2.24"}, "bader_charges_e": {"O112": -1.43, "Hf117": 2.48}, "gap_eV": {"r²SCAN+rVV10": 3.41, "HSE06-D3(BJ)": 4.31}, "band_edges_from_the_vacuum_eV": {"r²SCAN+rVV10": {"highest_filled": -4.91, "lowest_empty": -1.51}, "HSE06-D3(BJ)": {"highest_filled": -5.55, "lowest_empty": -1.24}}, "dipole_e_Å": 0.69, "other_bonds_since_the_reactants": "Al111–N119 and O114–Hf117 formed, and O104–Al111 parted"}, {"state": "the leaving gas", "is": "a molecule of C₂H₇N", "lengths_Å": {"H113–N128": 1.01}, "bonded_neighbours_Å": {"H113": "N128 1.01", "N128": "H113 1.01, C129 1.45, C127 1.45"}, "bader_charges_e": {"H113": 0.34, "N128": -1.03}, "homo_lumo_gap_eV": {"r²SCAN+rVV10": 5.15, "HSE06-D3(BJ)": 5.6}}]}, "structures": {"about": "Positions in Å of the reacting groups and the atoms that hold them, with the vacuum along +z. The slab is periodic in its plane, so two bonded atoms may be printed a cell apart. The minima and saddles are r²SCAN+rVV10's.", "the path's start": "Al111 1.86 11.66 15.42; O112 2.50 13.34 15.47; H113 3.35 13.49 15.05; O114 3.13 10.92 16.41; Hf117 2.86 12.82 17.83; C118 -0.35 12.87 16.70; N119 0.77 11.95 16.90; C120 0.30 10.73 17.59; H121 -1.08 12.47 15.98; H122 -0.89 13.03 17.64; H123 0.00 13.83 16.35; H124 -0.08 10.98 18.59; H125 1.11 10.02 17.71; H126 -0.52 10.25 17.03; C127 5.94 12.73 17.91; N128 4.77 13.42 17.38; C129 5.19 14.40 16.41; H130 6.63 13.43 18.41; H131 5.64 11.98 18.65; H132 6.51 12.23 17.12; H133 4.35 15.01 16.05; H134 5.69 13.95 15.54; H135 5.91 15.11 16.84; C136 2.46 15.86 18.49; N137 2.00 14.49 18.61; C138 0.77 14.43 19.37; H139 3.42 15.90 17.97; H140 2.60 16.33 19.48; H141 1.74 16.48 17.94; H142 0.44 13.39 19.50; H143 0.90 14.85 20.38; H144 -0.05 14.99 18.89; C145 3.47 10.24 19.49; N146 3.07 11.64 19.47; C147 2.87 12.10 20.84; H148 3.61 9.87 18.47; H149 4.40 10.10 20.05; H150 2.71 9.62 19.97; H151 2.62 13.16 20.85; H152 2.08 11.54 21.34; H153 3.79 11.97 21.43", "the saddle": "Al111 1.91 11.73 15.40; O112 2.39 13.42 15.46; H113 3.45 13.71 15.66; O114 3.27 11.12 16.37; Hf117 2.83 13.00 17.72; C118 -0.32 12.68 16.94; N119 0.90 11.86 17.00; C120 0.64 10.65 17.79; H121 -1.14 12.12 16.49; H122 -0.62 12.99 17.95; H123 -0.15 13.58 16.36; H124 0.39 10.91 18.82; H125 1.52 10.01 17.79; H126 -0.20 10.08 17.37; C127 5.77 13.48 16.68; N128 4.42 14.05 16.66; C129 4.48 15.51 16.63; H130 6.34 13.86 17.54; H131 5.73 12.39 16.76; H132 6.32 13.74 15.77; H133 3.49 15.92 16.47; H134 5.12 15.85 15.81; H135 4.88 15.92 17.56; C136 1.15 15.54 17.98; N137 1.82 14.47 18.70; C138 1.57 14.58 20.12; H139 1.29 15.45 16.90; H140 1.55 16.52 18.28; H141 0.07 15.55 18.18; H142 2.03 13.75 20.66; H143 1.98 15.52 20.53; H144 0.50 14.57 20.33; C145 4.11 10.62 19.42; N146 3.80 12.01 19.19; C147 4.54 12.88 20.08; H148 3.61 9.98 18.69; H149 5.19 10.43 19.34; H150 3.81 10.29 20.42; H151 4.36 13.93 19.85; H152 4.27 12.72 21.14; H153 5.63 12.70 20.00", "the path's end": "Al111 1.75 11.77 15.39; O112 2.39 13.40 15.37; H113 5.02 12.98 15.68; O114 3.11 11.04 16.28; Hf117 2.92 13.23 17.35; C118 -0.26 13.02 17.03; N119 0.87 12.09 17.05; C120 0.58 10.98 17.96; H121 -1.18 12.52 16.68; H122 -0.46 13.41 18.03; H123 -0.05 13.86 16.37; H124 0.44 11.34 18.99; H125 1.39 10.26 17.96; H126 -0.35 10.46 17.67; C127 6.20 13.54 17.23; N128 5.00 13.71 16.39; C129 5.04 15.00 15.66; H130 6.19 14.30 18.02; H131 6.17 12.56 17.70; H132 7.11 13.66 16.65; H133 4.21 15.05 14.96; H134 5.98 15.11 15.12; H135 4.96 15.82 16.38; C136 1.92 16.13 17.29; N137 2.24 14.98 18.13; C138 1.75 15.18 19.48; H139 2.26 15.98 16.27; H140 2.40 17.04 17.68; H141 0.84 16.31 17.25; H142 1.88 14.29 20.09; H143 2.26 16.02 19.98; H144 0.67 15.42 19.47; C145 3.95 10.79 19.23; N146 3.71 12.19 18.95; C147 4.26 13.00 20.02; H148 3.61 10.17 18.40; H149 5.03 10.60 19.38; H150 3.44 10.47 20.15; H151 4.16 14.07 19.81; H152 3.77 12.81 20.98; H153 5.33 12.80 20.17"}, "notes_on_the_results": {"doubts": ["The prepared surface is metastable. ", "The path's start lies 0.41 eV above the adsorbed complex. No path up to it was converged, so a higher saddle may lie there. Or a much easier way may start from that complex.", "By the path's start, Al111–N119 and O114–Hf117 formed, and Hf117–N119 lengthened by over a fifth too. The equation doesn't show that, and the energies include it.", "Another proposed path, which might be lower, came to nothing in DFT. It reacted in another way first.", "One of the potential's lowest adsorbed complexes reacted as DFT relaxed it, by this step or another, so there may be a way with no barrier, or a deeper well before the saddle.", "This path's product lies 1.5 eV above the lowest that was found in r²SCAN+rVV10, so the rise to it is this path's alone, and the step's may be far lower."]}, "run_times": ["search for the lowest product with the learned potential PET-MAD and D3(BJ), 4 runs (121 to 153 atoms): 386 to 968 s each on 16 vCPUs (AMD EPYC, Intel Xeon).", "first guesses at the step's saddles with the learned potential PET-MAD and D3(BJ), 4 runs (121 to 153 atoms): 370 to 790 s each on 16 vCPUs (AMD EPYC).", "relaxations with a learned potential, and not DFT, 5 runs (116 to 153 atoms): 26 to 54 s each on one shared H100.", "checks of the proposed structures with the learned potential PET-MAD and D3(BJ), 5 runs (121 to 153 atoms): 38 to 1,498 s each on 8 vCPUs (AMD EPYC, Intel Xeon).", "r²SCAN+rVV10 relaxation in our DFT code, with the learned potential PET-MAD choosing the steps, 25 runs (112 to 153 atoms): 32 to 768 s each on 16 vCPUs (AMD EPYC, Intel Xeon).", "r²SCAN+rVV10 single point in our DFT code, with a search for lower electronic states, 28 runs (112 to 153 atoms): 43 to 206 s each on 16 vCPUs (AMD EPYC, Intel Xeon).", "r²SCAN+rVV10 relaxation of a molecule in our DFT code, with the learned potential PET-MAD choosing the steps, 4 runs (3 to 13 atoms): 12 to 27 s each on 8 vCPUs (AMD EPYC).", "r²SCAN+rVV10 single point of a molecule in our DFT code, with a search for lower electronic states, 4 runs (3 to 13 atoms): 15 to 34 s each on 8 vCPUs (AMD EPYC).", "search for the step's paths with the learned potential PET-MAD and D3(BJ) (153 atoms): 9,673 s on 16 vCPUs (AMD EPYC).", "searches for saddles and their ends with a learned potential, and not DFT, 3 runs (153 atoms): 63 to 306 s each on one shared H100.", "turning groups about their bonds, with no energies: 4 s on 4 vCPUs (AMD EPYC).", "r²SCAN+rVV10 relaxation of a molecule in our DFT code, with the learned potential PET-MAD choosing the steps (37 atoms): 97 s on 16 vCPUs (AMD EPYC).", "r²SCAN+rVV10 single point of a molecule in our DFT code, with a search for lower electronic states (37 atoms): 53 s on 16 vCPUs (AMD EPYC).", "r²SCAN+rVV10 search for saddles and their ends in our DFT code, with the learned potential PET-MAD choosing the steps (153 atoms): 6,767 s on 16 vCPUs (AMD EPYC).", "relaxations with the learned potential PET-MAD and D3(BJ), 2 runs (143 atoms): 179 to 266 s each on 16 vCPUs (AMD EPYC).", "rev-vdW-DF2 single point in our DFT code, with a search for lower electronic states, 2 runs (116 to 143 atoms): 57 to 63 s each on 16 vCPUs (AMD EPYC).", "RPBE single point in our DFT code, with a search for lower electronic states, 2 runs (116 to 143 atoms): 47 to 54 s each on 16 vCPUs (AMD EPYC, Intel Xeon).", "HSE06-D3(BJ) single point in our DFT code, with a search for lower electronic states (143 atoms): 20 s on one H100.", "ωB97M-V single point in our DFT code, with a search for lower electronic states (143 atoms): 36 s on one H100.", "rev-vdW-DF2 single point of a molecule in our DFT code, with a search for lower electronic states (37 atoms): 39 s on 16 vCPUs (AMD EPYC).", "RPBE single point of a molecule in our DFT code, with a search for lower electronic states (37 atoms): 22 s on 16 vCPUs (AMD EPYC).", "HSE06-D3(BJ) single point of a molecule in our DFT code, with a search for lower electronic states (37 atoms): 14 s on one H200.", "ωB97M-V single point of a molecule in our DFT code, with a search for lower electronic states (37 atoms): 29 s on one H200.", "rev-vdW-DF2 single point of a molecule in our DFT code, with a search for lower electronic states (10 atoms): 27 s on 8 vCPUs (Intel Xeon).", "RPBE single point of a molecule in our DFT code, with a search for lower electronic states (10 atoms): 13 s on 8 vCPUs (AMD EPYC).", "HSE06-D3(BJ) single point of a molecule in our DFT code, with a search for lower electronic states (10 atoms): 29 s on 8 vCPUs (AMD EPYC).", "ωB97M-V single point of a molecule in our DFT code, with a search for lower electronic states (10 atoms): 73 s on 8 vCPUs (AMD EPYC).", "HSE06-D3(BJ) single point in our DFT code, with a search for lower electronic states (116 atoms): 17 s on one H200.", "ωB97M-V single point in our DFT code, with a search for lower electronic states (116 atoms): 31 s on one H200.", "rev-vdW-DF2 single points on 4 structures in our DFT code, with a search for lower electronic states (153 atoms): 300 s on 16 vCPUs (AMD EPYC).", "RPBE single points on 4 structures in our DFT code, with a search for lower electronic states (153 atoms): 263 s on 16 vCPUs (AMD EPYC).", "HSE06-D3(BJ) single points on 4 structures in our DFT code, with a search for lower electronic states (153 atoms): 50 s on one H200.", "ωB97M-V single points on 4 structures in our DFT code, with a search for lower electronic states (153 atoms): 122 s on one H200.", "r²SCAN+rVV10 force constants by finite differences in our DFT code, 6 runs (37 to 153 atoms): 196 to 1,525 s each on 16 vCPUs (AMD EPYC).", "r²SCAN+rVV10 force constants by finite differences in our DFT code (10 atoms): 268 s on 8 vCPUs (Intel Xeon)."]}